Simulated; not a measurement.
{"formula": "Yb3GeO", "space_group": "Pnma", "property": "band gap", "method": {"name": "HSE06, without phonons or spin–orbit coupling", "program": "dft", "known_error": "In our tests HSE06 closed several narrow gaps, of up to 0.3 eV, and an optical one of 0.75 eV. A zero can also be false where the real crystal has a lower symmetry."}, "notes": ["The calculation keeps the crystal's symmetry, so it could miss a gap that needs orbitals or charges to order, or atoms to pair.", "The remaining notes are on the crystal's structure and ground state.", "r²SCAN binds trivalent Yb too weakly, by about 0.6 eV for each Yb atom beyond its usual error, and divalent YbCl₂ by 0.4, in our tests against measurement."], "caution": "Some of these results are doubtful; see the notes after them.", "values": {"band_gap_eV": 0.0, "band_gap_with_spin_orbit_eV": null}, "structure": {"cell": {"a": 6.594, "b": 9.401, "c": 6.554}, "sites": [["Yb", "4c", 0.0056, 0.25, 0.048], ["Yb", "8d", 0.2108, 0.0244, 0.7105], ["Ge", "4c", 0.4731, 0.25, 0.993], ["O", "4a", 0, 0, 0]], "relaxed_in": "r²SCAN", "starting_structure": "a calculated one from the Materials Project"}, "ground_state": {"method": "r²SCAN", "program": "dft", "energy_above_hull_meV_per_atom": 0, "band_gap_eV": 0.0, "band_gap_with_spin_orbit_eV": 0.0, "magnetic_order": "none"}, "notes_on_the_results": {"notes": ["The bands touch, cross or nearly do, so any gap is under 0.05 eV.", "The band edges aren't followed once the gap has closed, so how far the bands overlap or have crossed is unknown.", "With spin–orbit coupling a gap may open where bands touch or cross.", "HSE06 with spin–orbit coupling gave no result. The run with spin–orbit coupling didn't finish.", "The remaining notes are on the crystal's structure and ground state.", "r²SCAN puts ytterbium's filled 4f states too high, which often closes a gap. In that functional the crystal's electrons nearly fill whole bands, so the real one may well be a semiconductor.", "Spin–orbit coupling takes the ground state's density of states at the Fermi level from 0.29 to 4.72 per eV per atom. So large a change may come from a sharp peak, and is then unreliable."]}, "run_times": {"this_property": ["HSE06 single point with band energies (20 atoms, 32 k-points, bands at 8 k-points): 7.5 min on 16 vCPUs (AMD EPYC).", "HSE06+SOC single point with band energies (20 atoms, 32 k-points, bands at 2 k-points): 8.3 h on 8 vCPUs (AMD EPYC).", "HSE06+SOC single point with band energies, unfinished (20 atoms, 32 k-points, bands at 6 k-points): 10 h on 32 vCPUs (AMD EPYC).", "Together these used 388 vCPU-hours."]}}